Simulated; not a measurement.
{"formula": "RbTlMgCl6", "space_group": "P312", "property": "effective masses", "method": {"name": "r²SCAN+rVV10 without spin–orbit coupling or phonons, as the bare bands' conductivity masses, averaged over each edge's carriers at 300 K", "program": "The DFT code and BoltzTraP2 26.3.1", "known_error": "We have no test on bands as narrow as its holes', whose masses depend strongly on the functional, and whose real carriers often hop as small polarons, while in our tests the electrons' masses of 12 semiconductors were 8% off HSE06's."}, "notes": ["A carrier's mass is the harmonic mean over directions.", "The distance to the next band is the least at one k-point, among the states within 0.1 eV of the edge.", "A density-of-states mass gives the effective density of states at 300 K, and can lie under the conductivity mass where a band isn't parabolic.", "Spin–orbit coupling splits a degenerate valence top, and can make the holes' density-of-states mass lighter.", "Values are capped at 50 mₑ. A heavier mass is only rough, and the interpolation's noise can make it far too light.", "The remaining notes are on the crystal's structure and ground state.", "The gap of a halide in r²SCAN+rVV10 is typically 25 to 35% too narrow, by our tests."], "values": {"electron_mass_mₑ": 1.2, "electron_masses_by_direction_mₑ": {"in the ab plane": 1.1, "along c": 1.4}, "electron_density_of_states_mass_mₑ": 1.1, "effective_density_of_conduction_states_at_300_K_per_cm3": 2.9e+19, "conduction_bottom_at": "Γ", "distance_to_the_next_conduction_band_eV": 3.76, "hole_mass_mₑ": 6.4, "hole_masses_by_direction_mₑ": {"in the ab plane": 4.3, "along c": "over 50"}, "hole_density_of_states_mass_mₑ": 18, "effective_density_of_valence_states_at_300_K_per_cm3": 2e+21, "valence_top_at": "A", "distance_to_the_next_valence_band_eV": 0.0}, "structure": {"cell": {"a": 6.605, "c": 7.167}, "sites": [["Rb", "1a", 0, 0, 0], ["Tl", "1d", "1/3", "2/3", 0.5], ["Mg", "1f", "2/3", "1/3", 0.5], ["Cl", "6l", 0.3764, 0.0113, 0.2952]], "relaxed_in": "r²SCAN+rVV10", "starting_structure": "a calculated one from the Alexandria database"}, "ground_state": {"method": "r²SCAN+rVV10", "program": "dft", "energy_above_hull_meV_per_atom": 16, "magnetic_order": "none"}, "notes_on_the_results": {"notes": ["The valence band comes within 0.02 eV of its top at Γ too.", "Holes, whose edge lies at A: 4.34 mₑ in the ab plane and 99 along c, with a harmonic mean of 6.38. Their band comes within 0.02 eV of that edge at Γ, where the gap counts as direct. Their density-of-states mass, with all bands and valleys, is 18.5 mₑ. Two bands meet at the edge, to within 5 meV."]}, "run_times": {"this_property": ["r²SCAN+rVV10 single point with band energies, 2 runs (9 atoms, 4×4×4 k-mesh): 6 s (bands at 1 k-point) and 11 s (bands at 40 k-points) on 4 vCPUs (AMD EPYC).", "r²SCAN+rVV10 single point with band energies, 4 runs (9 atoms, 4×4×4 k-mesh): from 6 s (bands at 190 k-points) to 14 s (bands at 320 k-points) on 16 vCPUs, summing to 41 s.", "BoltzTraP2, band interpolation and Boltzmann transport (9 atoms, 8 bands, 341 irreducible k-points): 7 s on 4 vCPUs (Intel Xeon).", "Together these used 13 vCPU-minutes."]}}